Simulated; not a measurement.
{"formula": "NaLiTl2Te2", "space_group": "Ibam", "property": "relaxed structure and formation energy", "method": {"name": "r²SCAN+rVV10", "program": "our DFT code"}, "notes": ["A learned potential took the relaxation's first steps, and DFT finished it. No distortion of lower symmetry was looked for, except any that an order of spins or orbitals brings, so the crystal may be unstable against one.", "The values with spin–orbit coupling rest on a further run, with no atom moved. All the others leave it out. In our tests on six compounds, our DFT code and VASP differed by 0.01 eV per atom on average in the coupling's effect on the formation energy.", "The hull is built from a list of measured and predicted phases of these elements, in the same method. Most of those were relaxed by a learned potential and then loosely by DFT, which in a few left the potential's cell as it was.", "Without spin–orbit coupling, which lowers free atoms of Tl, Pb, Bi and Po, the cohesive energy is too high.", "The formation energy is relative to bcc Na, bcc Li, hcp Tl and trigonal Te.", "Our list of phases has no other structure of this formula, so none was compared.", "The gap in r²SCAN+rVV10 is typically 20 to 30% too narrow, by our tests.", "With spin–orbit coupling a gap in r²SCAN+rVV10 is usually too narrow, so it needn't be nearer the real one than the gap without."], "structure": {"cell": {"a": 7.018, "b": 14.722, "c": 6.96}, "sites": [["Na", "4a", 0, 0, 0.25], ["Li", "4b", 0.5, 0, 0.25], ["Tl", "8j", 0.2518, 0.3314, 0], ["Te", "8j", 0.224, 0.6121, 0]], "relaxed_in": "r²SCAN+rVV10", "before_relaxation": {"source": "a calculated one from the Alexandria database", "space_group": "Ibam", "cell": {"a": 7.122, "b": 14.924, "c": 7.038}, "sites": [["Na", "4a", 0, 0, 0.25], ["Li", "4b", 0.5, 0, 0.25], ["Tl", "8j", 0.2456, 0.3316, 0], ["Te", "8j", 0.2234, 0.6109, 0]]}}, "values": {"formation_energy_eV_per_atom": -0.703, "energy_above_hull_meV_per_atom": 51, "cohesive_energy_eV_per_atom": 2.78, "band_gap_eV": 1.57, "gap_is_direct": false, "least_direct_gap_eV": 1.72, "density_g_per_cm3": 6.41, "volume_Å3_per_atom": 29.96, "magnetic_order": "none", "formation_energy_with_spin_orbit_eV_per_atom": -0.664, "band_gap_with_spin_orbit_eV": 1.31, "least_direct_gap_with_spin_orbit_eV": 1.38, "dimensions_of_bonding": 3, "is_polar": false, "nearest_neighbours_Å": {"Li–Te": 2.87, "Na–Te": 3.08, "Tl–Te": 3.23}, "neighbours": {"Na": "4 Te at 3.08 Å, 2 Na at 3.48 Å, 4 Tl at 3.50 Å and 2 Li at 3.51 Å [NaTe₄ tetrahedron, angles 102 to 115°]", "Li": "4 Te at 2.87 Å, 2 Li at 3.48 Å, 4 Tl at 3.51 Å and 2 Na at 3.51 Å [LiTe₄ tetrahedron, angles 105 to 114°]", "Tl": "5 Te at 3.23 to 3.77 Å, 2 Na at 3.50 Å and 2 Li at 3.51 Å [1 more Te at 4.14 Å]", "Te": "2 Li at 2.87 Å, 2 Na at 3.08 Å and 5 Tl at 3.23 to 3.77 Å"}, "lowest_mixture_of_other_formulas": [{"formula": "Tl2Te", "space_group": "C2/c", "share_of_atoms": 0.5, "formation_energy_eV_per_atom": -0.342, "structure_is_from": "the Materials Project"}, {"formula": "NaLiTe", "space_group": "Pnma", "share_of_atoms": 0.5, "formation_energy_eV_per_atom": -1.166, "structure_is_from": "the Materials Project"}], "energy_above_that_mixture_meV_per_atom": 51}, "notes_on_the_results": {"notes": ["Through its 4 Te, Na shares edges with 2 Na, 2 Li and 4 Tl, and corners with 4 Li and 12 Tl. Through its 4 Te, Li shares edges with 2 Na, 2 Li and 4 Tl, and corners with 4 Na and 12 Tl. Through its 5 Te, Tl shares edges with 2 Na, 2 Li and 8 Tl, and corners with 6 Na, 6 Li and 4 Tl (Tl–Te–Tl 152 to 153°).", "No moments survive from a start with parallel spins.", "The band gap is indirect, from a point near k = (0.4, 0.04, 0.38) to a point near k = (0.6, 0, 0.4). At their nearest, the two edges' k-points lie 0.18 Å⁻¹ apart. The least direct gap lies at a point near k = (0.4, 0, 0.4). Here k is in the reciprocal axes of the conventional cell."], "on_the_method": {"known_error": "On compounds with a large volume per atom in our tests, it missed measured formation enthalpies by 0.06 eV per atom and volumes by 1.7% on average. Its competing phases and elements may have used any of our builds. Put on one zero, their energies agreed within 0.13 meV per atom in nine of ten, but about one magnetic run in fifty ended in another state."}}, "run_times": {"relaxation_and_ground_state": ["The learned potential PET-MAD, first guess at the structure, which DFT may not use (12 atoms): 8 s on 4 vCPUs (AMD EPYC).", "Our DFT code, r²SCAN+rVV10 single point, 3 runs (12 atoms): from 7 s (16 k-points) to 12 s (32 k-points, spin-polarised) on 4 vCPUs (Intel Xeon), summing to 29 s.", "Our DFT code, r²SCAN+rVV10 relaxation (12 atoms, 32 k-points, 5 steps): 7 s on 16 vCPUs (Intel Xeon).", "Our DFT code, r²SCAN+rVV10 single point with band energies, 2 runs (12 atoms, 32 k-points): 8 s (bands at 59 k-points) and 9 s (bands at 62 k-points) on 16 vCPUs (Intel Xeon).", "Our DFT code, r²SCAN+rVV10 single point with band energies (12 atoms, 32 k-points, bands at 11 k-points): 8 s on 4 vCPUs (Intel Xeon).", "Our DFT code, r²SCAN+rVV10+SOC single point with band energies, 2 runs (12 atoms, 16 k-points): 13 s (bands at 14 k-points) and 24 s (with a search for the band edges over many further k-points) on 16 vCPUs (Intel Xeon).", "Together these used 19 vCPU-minutes."]}}